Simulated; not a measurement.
{"fragment": "Al(Me-amd)(CH3)", "formula": "AlC5H12N2", "abbreviations": {"Me-amd": "N,N'-dimethylacetamidinate, C4H9N2"}, "face": "Al₃Sc(111)", "about": "Part of a network of reactions for the thermal atomic layer deposition of Al3Sc on itself. The slab was cut from the crystal at rev-vdW-DF2's lattice (a = 4.094 Å), and is 7.3 Å thick, with its lowest 50% of atoms held and Al and Sc outermost. In rev-vdW-DF2 it had the lowest surface energy of 9 endings of 5 low-index faces that aren't polar, each in its smallest cell, at chemical potentials midway between those of the film's equilibria with its two neighbouring solids. In rev-vdW-DF2's tests of this slab with Cl, CO and an adatom, a finer k-mesh than the energies' moved an energy of adsorption by up to 0.03 eV (2.3%), a wider cell (where the site was the same) by 0.04 eV (2.8%), and more held layers by 0.11 eV (7.6%), where the percentages are of those energies' mean size.", "method": "Plane-wave PAW DFT. rev-vdW-DF2 made the structures and vibrations, from starts that learned potentials proposed, and r²SCAN+rVV10, optB88-vdW and RPBE are single points on those structures. optB88-vdW is close kin to rev-vdW-DF2, so their agreement shows little, and RPBE has no dispersion, so it binds large fragments too weakly. A star marks what is adsorbed. Each fragment is alone in its cell on a clean face, where a film that grows is crowded and rough. Energies are electronic, with no zero-point energy unless they say so. The slab is Al48Sc16, with its lowest 32 atoms held, in a cell of 1.16 nm² by 25 Å, with a dipole correction. Its k-mesh is 2×2 shifted for structures and 3×3 shifted for energies, which are extrapolated from a Gaussian smearing of 0.2 eV. Each energy had a search for lower electronic states. rev-vdW-DF2's also tested for a magnet, and the other methods have spin only where it found one. Free molecules and solids were relaxed in rev-vdW-DF2 too, in cells and meshes of their own, and each method has one cutoff for them and the slab. Atoms count as bonded within 1.22 times the sum of their covalent radii plus 0.1 Å, and hollows of different stacking aren't told apart. Wavenumbers are with the slab held still, so by the reduced mass the stretch of a bond to one of its atoms is too low, by up to about half where that atom is much the lighter.", "search": "The learned potential PET-MAD relaxed 112 starts, which were made by docking it at random sites. It then tried 96 changes to the lowest. Another learned potential relaxed 144 more starts. DFT relaxed 5 of the proposed structures.", "known_errors": ["Against 9 binding energies of H, O and small molecules on Ru, Rh and Ir, derived from measurements, the mean absolute error was 0.33 eV (29% of the mean size) in rev-vdW-DF2, 0.49 (43%) in r²SCAN+rVV10, 0.33 (29%) in optB88-vdW and 0.29 (25%) in RPBE. In rev-vdW-DF2, all of them were too strong. RPBE's error is mostly that of NH₃ and two alkanes, which it binds too weakly or not at all. In rev-vdW-DF2, 7 differences between them of over 0.2 eV (0.61 on average) were 25% off, and 100% had the right sign. So rev-vdW-DF2 missed our pass mark (0.2 eV and 25%, with differences under 50% off and 85% right in sign). Trends between faces are barely tested. No measured case had a halogen, a precursor or a large ligand, or was on Mo or a compound.", "In all 26 whole reactions that were checked against tabulated enthalpies (of metal halides, carbonyls and RuO₄), all four methods put the way from the gaseous precursor to the film too far uphill, by a mean 1.6 to 1.9 eV a molecule (47% to 57% of the mean size). Their spread doesn't show this error, and how it's shared among the steps is unknown.", "A random 75 early fragments were searched again, about three times as hard and from another seed. In rev-vdW-DF2 that found a state over 0.1 eV lower (3% of a mean formation energy) in 6 of them, by at most 0.8 eV. The larger ones among them had had about 50 to 65 starts on PET-MAD, where later ones have 112."], "first_starts_that_became_something_else_on_PET-MAD": {"Al(Me-amd)* + CH3*": 5}, "formation_energy_eV": {"reaction": "Al(solid) + 5 CH4(g) + 2 NH3(g) → Al(Me-amd)(CH3)* + 7 H2(g)", "rev-vdW-DF2": 2.78, "r²SCAN+rVV10": 3.35, "optB88-vdW": 2.47, "RPBE": 4.9, "range": "2.43 eV, 72% of their mean size (0.88 eV without RPBE)", "signs": "agree"}, "in_rev-vdW-DF2": {"bonded": "Al to 2 Al and 1 Sc; N to 1 Sc", "bonds_to_the_slab_Å": {"Al1–Al(s)": [2.71, 2.95], "Al1–Sc(s)": [3.01], "N10–Sc(s)": [2.44]}, "own_bonds_Å": {"Al1–C2": 1.97, "Al1–N10": 1.99, "C6–N10": 1.47, "Al1–C11": 2.42, "N10–C11": 1.38, "C11–C12": 1.49, "Al1–N16": 1.99, "C11–N16": 1.31, "N16–C17": 1.45}, "bader_charge_e": -0.05, "bader_charges_e": {"Al1": 1.62, "C2": -0.7, "C6": 0.32, "N10": -1.36, "C11": 0.95, "C12": 0.0, "N16": -1.35, "C17": 0.34}, "work_function_eV": {"clean": 4.43, "with_it": 3.51}, "d_band_centre_of_the_bonded_atoms_when_clean_eV": 1.95, "largest_move_of_a_slab_atom_Å": 0.23, "wavenumbers_cm-1": "34 51 61 69 78 90 98 107 117 125 152 174 208 234 262 272 310 324 397 533 566 600 622 642 659 784 935 999 1034 1082 1097 1114 1137 1164 1182 1311 1347 1390 1393 1401 1401 1409 1422 1432 1435 1438 1440 1556 2886 2897 2917 2935 2941 2954 2992 2994 2998 3003 3023 3038", "poses_and_their_eV_above_it_on_the_structures_mesh": [["Al to 2 Al and 1 Sc; N to 1 Sc", 0.0], ["Al to 2 Al and 1 Sc; N to 1 Sc; C to 1 Al and 1 Sc; N to 1 Al", 0.02], ["Al to 2 Al and 1 Sc; N to 1 Sc", 0.05], ["Al to 2 Al and 1 Sc", 0.08], ["Al to 2 Al and 1 Sc", 0.12]], "structure_Å": "Al1 0.00 0.00 2.28; C2 0.52 1.40 3.57; H3 -0.12 2.29 3.46; H4 1.56 1.73 3.41; H5 0.43 1.03 4.60; C6 -3.06 -0.18 3.08; H7 -2.95 -0.07 4.17; H8 -3.25 0.81 2.65; H9 -3.95 -0.80 2.87; N10 -1.84 -0.73 2.48; C11 -1.32 -1.86 3.08; C12 -2.15 -2.97 3.64; H13 -2.20 -2.89 4.74; H14 -3.16 -2.95 3.23; H15 -1.69 -3.94 3.40; N16 -0.01 -1.80 3.13; C17 0.84 -2.89 3.56; H18 0.71 -3.78 2.93; H19 1.89 -2.58 3.49; H20 0.63 -3.17 4.61; Sc(s) -1.84 -0.80 0.03; Al(s) 1.09 -0.81 -0.07; Al(s) -0.40 1.75 -0.06"}, "run_times": ["a search for a fragment's poses with the learned potential PET-MAD (84 atoms): 1,085 s on 16 vCPUs (AMD EPYC).", "relaxations with a learned potential, and not DFT (84 atoms): 31 s on one shared H100.", "rev-vdW-DF2 relaxation of a slab, 6 runs (64 to 84 atoms): 17 to 296 s each on 16 vCPUs (AMD EPYC).", "rev-vdW-DF2 single point on a slab, with a search for lower electronic states, 4 runs (64 to 84 atoms): 14 to 208 s each on 16 vCPUs (AMD EPYC).", "r²SCAN+rVV10 single point on a slab, with a search for lower electronic states, 2 runs (64 to 84 atoms): 59 to 127 s each on 16 vCPUs (AMD EPYC).", "optB88-vdW single point on a slab, with a search for lower electronic states, 2 runs (64 to 84 atoms): 23 to 43 s each on 16 vCPUs (AMD EPYC).", "RPBE single point on a slab, with a search for lower electronic states, 2 runs (64 to 84 atoms): 12 to 38 s each on 16 vCPUs (AMD EPYC).", "rev-vdW-DF2 force constants of an adsorbate by finite differences in the DFT code, 4 runs (84 atoms): 252 to 452 s each on 16 vCPUs (AMD EPYC)."]}